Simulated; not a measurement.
{"material": "amorphous Hf₆₅Zr₃₅ oxynitride with 39% N", "family": "amorphous high-κ oxides", "design": {"base": "Hf", "second": "Zr", "second_percent": 35, "third": null, "third_percent": 0, "fourth": null, "fourth_percent": 0, "nitrogen": 39}, "nominal_atomic_percent": {"Hf": 24.31, "N": 24.41, "O": 38.18, "Zr": 13.09}, "method": "One cell of this glass, which learned potentials quenched from the melt and DFT then relaxed. One cell's values scatter about the glass's. Springs kept the hot anions from pairing. So fast a quench leaves more disorder than a real glass has, and the composition may really crystallise or unmix. VASP then calculated the cells in r²SCAN+rVV10 at one k-point, without spin. A cell counts as relaxed if no force is over 0.15 eV/Å. A learned potential proposes how the ions follow a strain or a field, and directions in which it slides are pinned. That can leave one cell's modulus a fifth too high. The moduli are Voigt's averages, an upper bound. Neighbours are counted within 1.32 times the cation's usual distance to its three nearest anions, and their means are over the cations. The mean bond length averages each kind of bond's median. The formation energy is from the elements' crystals and molecules, whose runs had their own cutoff and k-meshes, with no correction. The electrons' responses are plain r²SCAN's. The spectrum is of independent electrons on a finer mesh, with the empty bands raised by HSE06's shift. Tauc's line is fitted where α is 30,000 to 200,000 per cm, and no gap is given where it ends well below the cells' lowest transitions. The index is at 633 nm, from ε∞ in a finite field, with that spectrum's dispersion.", "check_against_measurements": {"summary": "Against measurements on dense films and bulk glasses of oxides and oxynitrides, this method's mean error, and its root-mean-square error in a change, were: density 1% low and 5% (45 cases); Young's modulus 18% low and 21% (29 cases); index 1% high and 3% (34 cases); dielectric constant κ 3% low and 37% (76 cases); Tauc gap 13% low and 23% (31 cases, and 1 with no value). Over amorphous materials of all sorts, they were 1% high and 2% for 50 bond lengths, and 1% high and 13% for 53 coordination numbers. No formation energy or thermal conductivity was compared.", "properties": {"density": {"bar": "met", "least_change_taken_as_resolved": "12%"}, "Young's modulus": {"bar": "missed, with an error in a change of 21% (23% among films), against a bar of 11% and 64% for predicting no change", "least_change_taken_as_resolved": "26%"}, "refractive index": {"bar": "missed, with an error in a change of 4.1% among films, against a bar of 3.5% and 19% for predicting no change", "least_change_taken_as_resolved": "7%"}, "dielectric constant κ": {"bar": "missed, with an error in a change of 37% (45% among films), against a bar of 15% and 90% for predicting no change", "least_change_taken_as_resolved": "57%"}, "Tauc gap": {"bar": "missed, with an error in a change of 23%, against a bar of 9% and 39% for predicting no change", "least_change_taken_as_resolved": "26%"}, "mean bond length": {"bar": "missed, with an error in a change of 2.7% among films, against a bar of 2% and 22% for predicting no change", "least_change_taken_as_resolved": "4%"}, "mean coordination number": {"bar": "missed, with an error in a change of 13% (15% among films), against a bar of 10% and 69% for predicting no change", "least_change_taken_as_resolved": "17%"}}}, "known_limit": "In the comparison with measurements, five of nine films with much La or Zr had a calculated κ of 1.6 to 1.8 times the measured one, though two of LaLuO₃ had a third too little. So a rise in κ that comes from adding either may not be real.", "atoms_in_the_cell": {"Hf": 24, "N": 24, "O": 36, "Zr": 12}, "density_g_per_cm3": 8.291, "youngs_modulus_gpa": 166.721, "mean_coordination": 5.889, "mean_bond_length_angstrom": 2.133, "formation_energy_ev_per_atom": -2.867, "bulk_modulus_gpa": 147.269, "shear_modulus_gpa": 63.57, "failures": [], "structure_from_the_learned_potential": {"cubic_cell_side_angstrom": 10.796, "positions_angstrom": {"Hf": [[4.6, 4.945, 2.207], [10.442, 4.561, 5.995], [0.224, 2.016, 8.249], [9.971, 2.39, 3.512], [5.59, 4.563, 6.92], [3.615, 1.534, 7.382], [1.465, 4.497, 2.407], [0.309, 4.707, 9.838], [0.308, 8.769, 1.135], [7.846, 7.616, 5.68], [0.463, 7.621, 7.427], [7.088, 2.89, 1.518], [3.703, 3.318, 10.455], [8.2, 8.127, 9.382], [3.183, 6.694, 5.107], [3.16, 8.333, 2.614], [6.765, 7.993, 2.161], [2.537, 4.921, 7.615], [6.056, 0.545, 9.221], [0.111, 7.303, 4.165], [3.098, 6.56, 10.533], [5.202, 2.449, 4.246], [1.815, 10.208, 4.636], [7.604, 4.628, 4.42]], "N": [[9.38, 6.221, 5.101], [2.93, 10.521, 2.719], [1.276, 6.228, 8.997], [9.931, 3.947, 8.314], [6.527, 7.08, 8.831], [3.338, 8.722, 4.964], [3.379, 0.882, 5.354], [6.109, 3.909, 3.158], [1.353, 6.145, 6.162], [7.483, 8.738, 3.986], [2.845, 4.804, 0.923], [4.546, 10.4, 7.656], [3.75, 3.458, 6.55], [8.128, 4.365, 0.122], [7.158, 1.565, 10.628], [6.485, 3.219, 5.654], [6.676, 4.255, 8.556], [4.14, 6.215, 6.817], [0.569, 3.934, 4.22], [5.419, 3.829, 0.575], [9.048, 3.294, 5.233], [5.923, 1.255, 2.646], [3.355, 3.62, 3.497], [2.171, 7.901, 0.903]], "O": [[3.197, 1.702, 0.827], [9.178, 7.836, 7.584], [1.579, 10.399, 0.05], [0.585, 2.707, 1.836], [6.422, 0.564, 5.116], [1.991, 0.904, 8.289], [7.393, 6.189, 2.857], [1.757, 3.433, 9.342], [7.591, 9.751, 1.483], [6.71, 5.971, 5.751], [9.788, 8.951, 10.434], [10.003, 7.426, 2.29], [0.066, 5.245, 1.016], [9.892, 1.531, 9.864], [0.404, 8.759, 5.586], [1.778, 6.413, 3.421], [4.358, 6.66, 3.403], [1.071, 8.949, 3.17], [4.631, 10.409, 10.412], [4.979, 6.55, 0.755], [9.024, 0.751, 4.446], [4.609, 2.071, 9.048], [3.961, 5.038, 9.187], [10.458, 10.643, 1.637], [8.767, 3.954, 2.703], [7.543, 9.947, 9.442], [8.609, 1.47, 2.042], [3.689, 8.09, 9.29], [1.467, 9.066, 8.128], [1.2, 3.306, 6.765], [5.023, 9.033, 2.145], [9.858, 1.184, 6.987], [7.259, 1.539, 7.918], [6.251, 8.693, 6.448], [7.781, 7.096, 0.418], [0.95, 1.203, 3.994]], "Zr": [[8.917, 5.675, 1.544], [2.187, 2.782, 4.944], [4.887, 10.088, 5.652], [4.566, 0.222, 1.549], [8.135, 3.051, 9.226], [8.811, 0.227, 0.248], [7.563, 10.765, 3.327], [8.068, 1.679, 6.074], [5.033, 7.816, 7.837], [1.494, 0.882, 1.676], [2.78, 9.948, 9.332], [6.374, 5.441, 10.216]]}}, "structure_relaxed_by_dft": {"cubic_cell_side_angstrom": 10.8, "positions_angstrom": {"Hf": [[4.639, 4.949, 2.229], [10.435, 4.55, 5.993], [0.246, 2.009, 8.259], [9.975, 2.392, 3.505], [5.592, 4.589, 6.956], [3.624, 1.528, 7.398], [1.49, 4.516, 2.416], [0.3, 4.705, 9.862], [0.312, 8.767, 1.152], [7.838, 7.621, 5.684], [0.46, 7.645, 7.43], [7.101, 2.881, 1.53], [3.722, 3.323, 10.454], [8.213, 8.128, 9.372], [3.208, 6.696, 5.1], [3.151, 8.327, 2.613], [6.722, 7.977, 2.135], [2.515, 4.945, 7.621], [6.07, 0.536, 9.225], [0.132, 7.296, 4.191], [3.123, 6.566, 10.542], [5.21, 2.439, 4.297], [1.794, 10.219, 4.624], [7.591, 4.647, 4.431]], "N": [[9.353, 6.213, 5.071], [2.889, 10.525, 2.705], [1.262, 6.223, 8.983], [9.948, 3.931, 8.33], [6.542, 7.057, 8.8], [3.332, 8.723, 4.958], [3.38, 0.884, 5.345], [6.113, 3.867, 3.178], [1.342, 6.17, 6.135], [7.4, 8.726, 3.987], [2.878, 4.811, 0.928], [4.539, 10.407, 7.664], [3.754, 3.473, 6.541], [8.155, 4.361, 0.115], [7.168, 1.553, 10.637], [6.495, 3.242, 5.691], [6.69, 4.233, 8.582], [4.123, 6.236, 6.84], [0.573, 3.935, 4.222], [5.446, 3.842, 0.58], [9.042, 3.308, 5.219], [5.925, 1.246, 2.659], [3.358, 3.653, 3.504], [2.174, 7.905, 0.888]], "O": [[3.186, 1.716, 0.814], [9.179, 7.848, 7.568], [1.551, 10.396, 0.054], [0.56, 2.731, 1.831], [6.39, 0.601, 5.126], [2.01, 0.913, 8.326], [7.33, 6.163, 2.822], [1.763, 3.45, 9.352], [7.613, 9.717, 1.486], [6.682, 5.991, 5.744], [9.804, 8.896, 10.432], [10.001, 7.419, 2.32], [0.071, 5.261, 1.029], [9.919, 1.499, 9.86], [0.391, 8.785, 5.576], [1.807, 6.415, 3.411], [4.379, 6.673, 3.393], [1.089, 8.917, 3.171], [4.63, 10.434, 10.424], [4.996, 6.581, 0.763], [8.994, 0.756, 4.441], [4.631, 2.083, 9.046], [3.971, 5.036, 9.184], [10.454, 10.635, 1.649], [8.757, 3.958, 2.704], [7.545, 9.939, 9.456], [8.616, 1.461, 2.029], [3.709, 8.093, 9.305], [1.516, 9.063, 8.107], [1.209, 3.334, 6.778], [5.004, 9.063, 2.143], [9.895, 1.206, 6.967], [7.282, 1.517, 7.927], [6.284, 8.74, 6.476], [7.792, 7.076, 0.392], [0.928, 1.198, 3.986]], "Zr": [[8.926, 5.684, 1.572], [2.195, 2.799, 4.948], [4.888, 10.078, 5.634], [4.548, 0.239, 1.558], [8.157, 3.041, 9.247], [8.82, 0.205, 0.247], [7.549, 10.753, 3.319], [8.076, 1.686, 6.081], [5.05, 7.847, 7.838], [1.468, 0.903, 1.655], [2.787, 9.939, 9.363], [6.398, 5.439, 10.219]]}}, "run_times": ["melt and quench on the learned potential PET-MAD-S 1.6 (with VASP's single points, to correct its pressure), 6 runs (96 to 99 atoms): 5,816 to 9,244 s each on 4 vCPUs (AMD EPYC).", "r²SCAN+rVV10 relaxation in VASP, 6 runs (96 to 99 atoms): 482 to 1,111 s each on 16 vCPUs (AMD EPYC).", "r²SCAN response to a field in VASP, 4 runs (99 atoms): 1,051 to 2,185 s each on 16 vCPUs (AMD EPYC, Intel Xeon).", "r²SCAN+rVV10 force constants in VASP, 4 runs (99 atoms): 719 to 948 s each on 16 vCPUs (AMD EPYC, Intel Xeon).", "r²SCAN+rVV10 elastic constants in VASP, 6 runs (96 to 99 atoms): 870 to 1,557 s each on 16 vCPUs (AMD EPYC, Intel Xeon).", "HSE06 levels in VASP, 4 runs (99 atoms): 252 to 397 s each on 16 vCPUs (AMD EPYC, Intel Xeon).", "r²SCAN optical spectrum in VASP, 4 runs (99 atoms): 683 to 899 s each on 16 vCPUs (AMD EPYC, Intel Xeon)."]}